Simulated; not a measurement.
{"formula": "Ba2ScVO6", "space_group": "Fm-3m", "property": "lattice thermal conductivity", "of": {"temperature_K": 300}, "method": {"name": "the phonons' Boltzmann equation with three-phonon, four-phonon and isotope scattering, and wave-like tunnelling between branches, on forces from r²SCAN", "program": "The DFT code, phono3py 4.13 and FourPhonon 1.3, with our own scripts for the force constants", "known_error": "In our tests near 300 K, some in PBEsol, crystals that were too anharmonic for this method or had imaginary modes came out at 0.3 to 4 times the measured value."}, "notes": ["The crystal is taken as perfectly ordered, and any mixing of its elements on one kind of site, as in a solid solution, would usually lower the conductivity, and greatly if their masses differ widely.", "Wavevectors q are in the reciprocal axes of the conventional cell.", "The remaining notes are on the crystal's structure and ground state.", "The gap in r²SCAN is typically 20 to 30% too narrow, by our tests."], "caution": "Some of these results are doubtful; see the notes after them.", "structure": {"cell": {"a": 8.047}, "sites": [["Ba", "8c", 0.25, 0.25, 0.25], ["Sc", "4a", 0, 0, 0], ["V", "4b", 0.5, 0.5, 0.5], ["O", "24e", 0.2638, 0, 0]], "relaxed_in": "r²SCAN", "starting_structure": "a calculated one from the Alexandria database"}, "values": {"conductivity_W_per_m_K": null}, "ground_state": {"method": "r²SCAN", "program": "dft", "energy_above_hull_meV_per_atom": 83, "magnetic_order": "none"}, "notes_on_the_results": {"notes": ["The conductivity isn't settled, since at 300 K the calculated widths of its phonons are on average 9.4% of their frequencies, and we trust this perturbation theory only up to 8%. The fitted force constants give no imaginary phonon.", "The solution itself came to 2.71 W/(m K), as a mean over directions. That and the figures below may be far off, and count as no values. In our tests, crystals that were too anharmonic mostly came out at 0.4 to 0.9 times their measured conductivities, but CuI at 4 times. The force constants were fitted to the forces in 52 randomly displaced supercells, with Born charges found by perturbation theory with r²SCAN.", "The heat capacity is 2.60 MJ/(m³ K). In displacements as large as classical thermal motion's, the cubic forces are 13% of the harmonic ones. The strongest bonds set that figure, which says little of a loosely held atom. Over all the modes, most of which carry little heat, the phonons' widths are on average 9.4% of their frequencies. Four-phonon collisions make 27% of the scattering of those that carry the heat.", "Half of the heat is carried by phonons below 185 cm⁻¹, and nine tenths below 285, in a spectrum that reaches 753. Half is carried by free paths of over 1.5 nm, in modes that hold 14% of the heat capacity. Half is carried by phonons that are faster than 3.3 km/s, and half by those that live longer than 0.45 ps. These medians follow whichever modes still carry the heat, so more scattering can raise them.", "By frequency, in steps of 50 cm⁻¹ from zero, the shares of the heat are 7, 22, 10, 18, 25, 10, 3 and 3%, with 3% above 400. By branch, counted from the lowest at each wavevector, the first 6 carry 9, 9, 12, 1, 3 and 1%, and the other 24 together 65%.", "These are the 8 modes with the largest shares of the heat on this mesh of 729 wavevectors, each with its number of equivalent wavevectors, its frequency, speed and lifetime, and their joint share: branch 3 at q = (1/9, 1/9, 1/9), ×8, 56 cm⁻¹, 6.5 km/s, 2.9 ps, 4.6%; branch 3 at q = (1/3, 1/9, 1/9), ×24, 94 cm⁻¹, 4.2 km/s, 1.7 ps, 2.4%; branch 3 at q = (2/9, 2/9, 0), ×12, 84 cm⁻¹, 5.1 km/s, 1.7 ps, 1.9%; branch 3 at q = (2/9, 0, 0), ×6, 60 cm⁻¹, 5.9 km/s, 1.4 ps, 1.4%; branch 2 at q = (2/9, 0, 0), ×6, 37 cm⁻¹, 3.5 km/s, 4.3 ps, 1.4%; branch 1 at q = (2/9, 0, 0), ×6, 37 cm⁻¹, 3.5 km/s, 4.3 ps, 1.4%; branch 8 at q = (7/9, 1/3, 1/9), ×48, 173 cm⁻¹, 7.9 km/s, 0.16 ps, 1.3%; branch 2 at q = (2/9, 2/9, 0), ×12, 50 cm⁻¹, 3.1 km/s, 3.0 ps, 1.3%. The modes nearest Γ also stand for the longer waves that the mesh misses, so their shares, and those of the lowest frequencies, depend on the mesh. The four-phonon rates are sampled at random, so the lifetime and share of a mode that is scattered mostly that way can be far off.", "It would be 33% higher without four-phonon scattering, the same with one isotope of each element, and 3% lower by relaxation times, which treat every collision as resisting the flow. Tunnelling between modes gives 35% of it, or 0.94 W/(m K), which is left out of the shares of the heat above. Our own correction for the longest sound waves, which phono3py's mesh samples poorly, gives 4% of the conductivity. In grains of 100 nm, whose walls scatter every phonon, it is 2.65 W/(m K), or 98% as much. That includes 0.94 W/(m K) of tunnelling, which was calculated again with the walls' scattering added to the modes' widths. Of the heat in those grains, tunnelling aside, half is carried below 189 cm⁻¹ and nine tenths below 290, and the lowest three branches carry 27%. Tunnelling isn't calculated again for the mean values without four-phonon scattering and with one isotope of each element, but is held at 0.94 W/(m K).", "By the fitted force constants, the lowest optical mode at Γ is 79 cm⁻¹, with 60% of its kinetic energy on O, 27% on Sc and 12% on V; and the lowest mode of the waves that double the cell, at X, is 65 cm⁻¹, moving the atoms mostly across the wavevector, with 51% of its kinetic energy on Ba, 28% on V and 13% on Sc. A mode can be low because its atoms are heavy, so these shares needn't show which atom is held most loosely.", "At 300 K its phonons are strongly damped. Heat then also shifts their frequencies, which is left out, and can change the value by a third or more.", "A separate calculation of its harmonic spectrum, by frozen waves, found no imaginary mode at its own wavevectors."]}, "run_times": {"this_property": ["Drawing of randomly displaced supercells: 1 s on 4 vCPUs (AMD EPYC).", "r²SCAN single point, 24 runs: from 6 s (50 atoms, 9 k-points) to 22 s (50 atoms, 16 k-points) on 16 vCPUs, summing to 3.5 min.", "r²SCAN single point, 32 runs: from 16 s (30 atoms, 12 k-points) to 26 s (50 atoms, 2×2×2 k-mesh) on 4 vCPUs (Intel Xeon), summing to 12 min.", "r²SCAN DFPT permittivity and Born charges with their ground state (10 atoms, 5×5×5 k-mesh, further k-points of its own for the field's response): 33 s on 4 vCPUs (Intel Xeon).", "phono3py and FourPhonon, phonon Boltzmann transport with three-phonon scattering and randomly sampled four-phonon processes, after a fit of force constants to given forces (10 atoms, 729 three-phonon q-points): 55 s on 16 vCPUs (AMD EPYC).", "Together these used 2.0 vCPU-hours."]}}